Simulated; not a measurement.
{"formula": "La2In3", "space_group": "P4/mbm", "property": "orbital make-up of the electronic states", "method": {"name": "r²SCAN, with Löwdin's projections of the states", "program": "our DFT code", "known_error": "In our tests on 61 crystals, our DFT code and VASP agreed within 0.05 eV on a centre and 1 point on a share nine times in ten, but another choice of orbitals often changes a share by 10 to 60% of itself, and typically moves a centre by 0.1 eV, or by 0.3 for an early metal's d and 0.7 for a metal's p."}, "notes": ["Our DFT code projects the states on free atoms' orbitals, made orthogonal by Löwdin's method, and our own script averages over energy, so counts and shares are approximate.", "A shell's centre is the mean energy of the middle 80% of its filled states, over all its element's atoms, and its marks are the means around their 10% and 90% points. Its count includes its share of the bonds, so a formally empty shell has one too.", "Energies are from the Fermi level, and states are counted down to −12 eV, or −17 for La 5d, In 5s and In 5p. A shell may have gaps between its marks, so its centre is a mean and needn't be a level. Weight in a distant band can pull a mark far out, and the centre too.", "Densities of states are of both spins, and are converged to about 5%, except beside narrow peaks and in dips. Those at the Fermi level are averaged over about 0.1 eV, so beside a steep edge they take in its tail.", "The rest of the states lies in shells that aren't named, such as most elements' outer s, or in no orbital, as between the atoms. Most metals' empty p shells aren't projected on, so their neighbours' counts and shares take in part of that weight.", "The d shell of La is wide enough to take in part of the neighbours' states, so its weight in the filled states and at the Fermi level can be too high.", "The f shell of La is empty in the free atom, so its count is mixed in from other states, and its weight in the filled states and at the Fermi level depends much on the projection.", "These states are calculated without spin–orbit coupling, which would split In 5p."], "structure": {"cell": {"a": 7.826, "c": 4.951}, "sites": [["La", "4g", 0.1709, 0.6709, 0], ["In", "2b", 0, 0, 0.5], ["In", "4h", 0.3687, 0.8687, 0.5]], "relaxed_in": "r²SCAN", "starting_structure": "a calculated one from the Alexandria database"}, "values": {"filled_shells": {"La 5d": {"electrons_per_atom": 2.0, "centre_eV": -1.53, "lower_mark_eV": -5.4, "upper_mark_eV": -0.3}, "La 4f": {"electrons_per_atom": 0.1, "centre_eV": -0.99, "lower_mark_eV": -3.5, "upper_mark_eV": -0.2}, "In 5s": {"electrons_per_atom": 1.1, "centre_eV": -5.47, "lower_mark_eV": -7.3, "upper_mark_eV": -2.6}, "In 5p": {"electrons_per_atom": 2.1, "centre_eV": -1.9, "lower_mark_eV": -5.6, "upper_mark_eV": -0.4}}, "states_at_the_fermi_level_per_eV_per_atom": 0.64, "mean_states_per_eV_per_atom_in_ranges_from_the_fermi_level": {"−1.5 to 0 eV": 0.86, "−0.3 to 0 eV": 0.58, "0 to 0.3 eV": 0.55, "0 to 1.5 eV": 0.65}, "shares_at_the_fermi_level_percent": {"La 5d": 54, "In 5p": 31, "La 4f": 5, "In 5s": 4, "the rest": 5}, "states_at_the_fermi_level_per_eV_per_atom_of_its_element": {"La 5d": 0.87, "La 4f": 0.085, "In 5s": 0.048, "In 5p": 0.33}}, "ground_state": {"method": "r²SCAN", "program": "our DFT code", "energy_above_hull_meV_per_atom": 32, "magnetic_order": "none"}, "notes_on_the_results": {"notes": ["Within 1.5 eV of the Fermi level the density of states, per eV and atom and averaged over about 0.1 eV, is highest (1.40) at −0.70 eV. It stays above half of that from −1.33 to −0.33 eV. Within 1.5 eV of the Fermi level it is lowest (0.35) at +0.30 eV."]}, "run_times": {"this_property": ["Our DFT code, r²SCAN single point with density of states (10 atoms, 175 k-points, 1,053-point k-mesh for the density of states): 23 s on 16 vCPUs (AMD EPYC)."]}}